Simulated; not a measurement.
{"formula": "Sr2CdAs2", "space_group": "Cmc2_1", "property": "Seebeck coefficient against doping and temperature", "of": {"carriers": "electrons"}, "method": {"name": "Boltzmann equation at a constant relaxation time, on r²SCAN's bands with spin–orbit coupling and without rVV10", "program": "The DFT code and BoltzTraP2 26.3.1", "known_error": "In our tests on 18 doped crystals with gaps under 1 eV in r²SCAN, it missed 76 measured coefficients by 24 μV/K in the median, and nine in ten by under 100. Our checks add no k-points between the lines that a note describes, so a value can occasionally be off by several times what they show, above all where many bands cross near an edge, as in a supercell."}, "notes": ["Each mass is that of one parabolic band with as many electrons and the same conductivity or Seebeck coefficient.", "The values without an axis are for grains of all orientations side by side.", "While one sign of carrier conducts, the coefficient depends on how the relaxation time changes with energy, and not on its length. The second set of values has scattering in proportion to the density of states, which in doped crystals missed measurements by more, nearly always falling short, and sometimes had the wrong sign.", "Doping only moves the Fermi level in the static crystal's bands, which is crude at 10²¹ per cm³. Phonon drag and polarons are left out, and whether the crystal can be so doped or so heated isn't calculated."], "caution": "Some of these results are doubtful; see the notes after them.", "structure": {"cell": {"a": 4.446, "b": 16.887, "c": 7.595}, "sites": [["Sr", "4a", 0, 0.0344, 0], ["Sr", "4a", 0, 0.203, 0.3416], ["Cd", "4a", 0, 0.4044, 0.1565], ["As", "4a", 0, 0.1752, 0.7485], ["As", "4a", 0, 0.437, 0.7938]], "relaxed_in": "r²SCAN+rVV10", "starting_structure": "a measured one from the Crystallography Open Database"}, "values": {"net_doping_per_cm3": [1e+18, 1e+19, 1e+20, 1e+21], "seebeck_coefficient_microvolt_per_K": {"300 K": [-246, -91, -28, null], "600 K": [-340, -161, -66, null], "900 K": [-406, -222, -107, null]}, "seebeck_coefficient_with_scattering_by_density_of_states_microvolt_per_K": {"300 K": [-195, -50, 14, null], "600 K": [-278, -102, 15, null], "900 K": [-332, -145, -1, null]}, "seebeck_coefficient_by_axis_microvolt_per_K": {"a": {"300 K": [-245, -91, -40, null], "600 K": [-342, -165, -99, null], "900 K": [-420, -241, -154, null]}, "b": {"300 K": [-246, -90, -16, null], "600 K": [-337, -156, -38, null], "900 K": [-393, -206, -69, null]}, "c": {"300 K": [-248, -93, -29, null], "600 K": [-343, -164, -60, null], "900 K": [-406, -220, -92, null]}}, "conductivity_over_relaxation_time_1e18_per_ohm_m_s": {"300 K": [0.18, 1.6, 9.6, null], "600 K": [0.16, 1.5, 9.1, null], "900 K": [0.14, 1.3, 8.3, null]}, "conductivity_over_relaxation_time_by_axis_1e18_per_ohm_m_s": {"a": {"300 K": [0.15, 1.3, 8.7, null], "600 K": [0.13, 1.2, 9.0, null], "900 K": [0.12, 1.1, 8.9, null]}, "b": {"300 K": [0.2, 1.8, 9.3, null], "600 K": [0.18, 1.6, 8.4, null], "900 K": [0.15, 1.3, 7.3, null]}, "c": {"300 K": [0.19, 1.7, 11, null], "600 K": [0.17, 1.6, 10, null], "900 K": [0.15, 1.4, 8.8, null]}}, "undoped_seebeck_coefficient_microvolt_per_K": {"600 K": -482, "900 K": -341}, "undoped_seebeck_coefficient_with_scattering_by_density_of_states_microvolt_per_K": {"600 K": -809, "900 K": -548}, "undoped_seebeck_coefficient_by_axis_microvolt_per_K": {"a": {"600 K": -155, "900 K": -145}, "b": {"600 K": -607, "900 K": -410}, "c": {"600 K": -720, "900 K": -486}}, "undoped_conductivity_over_relaxation_time_1e18_per_ohm_m_s": {"600 K": 0.00021, "900 K": 0.0095}, "undoped_conductivity_over_relaxation_time_by_axis_1e18_per_ohm_m_s": {"a": {"600 K": 0.00023, "900 K": 0.0099}, "b": {"600 K": 0.00022, "900 K": 0.0095}, "c": {"600 K": 0.0002, "900 K": 0.009}}, "undoped_carriers_of_each_sign_per_cm3": {"600 K": 1000000000000000.0, "900 K": 5.5e+16}, "fermi_level_above_the_conduction_band_bottom_eV": {"300 K": [0.0, 0.1, 0.38, null], "600 K": [-0.07, 0.08, 0.35, null], "900 K": [-0.17, 0.03, 0.31, null]}, "conductivity_mass_in_electron_masses": {"300 K": [0.15, 0.17, 0.29, null], "600 K": [0.18, 0.19, 0.31, null], "900 K": [0.21, 0.22, 0.34, null]}, "seebeck_mass_in_electron_masses": {"300 K": [0.14, 0.15, 0.2, null], "600 K": [0.15, 0.16, 0.24, null], "900 K": [0.17, 0.18, 0.28, null]}, "highest_power_factor_over_relaxation_time_1e10_W_per_m_K2_s": {"300 K": 2.0, "600 K": 7.5, "900 K": 15}, "doping_at_that_power_factor_per_cm3": {"300 K": 2e+20, "600 K": 3e+20, "900 K": 3e+20}, "seebeck_coefficient_at_that_power_factor_microvolt_per_K": {"300 K": -36, "600 K": -67, "900 K": -92}, "with_a_coefficient_of_at_least_100_microvolt_per_K": {"highest_power_factor_over_relaxation_time_1e10_W_per_m_K2_s": {"300 K": 1.4, "600 K": 3.9, "900 K": 12}, "doping_at_that_power_factor_per_cm3": {"300 K": 5e+18, "600 K": 1e+19, "900 K": 2e+20}, "seebeck_coefficient_at_that_power_factor_microvolt_per_K": {"300 K": -134, "600 K": -137, "900 K": -100}}, "gap_of_these_bands_eV": 0.97}, "ground_state": {"method": "r²SCAN+rVV10", "program": "dft", "energy_above_hull_meV_per_atom": 0, "magnetic_order": "none"}, "notes_on_the_results": {"notes": ["The bands have a gap of 0.97 eV, against a gap of 1.02 eV without spin–orbit coupling.", "Within 0.3 eV of their bottom, the conduction bands have minima at Γ (one valley).", "The sums count the calculated bands' states within 1.2 eV of the band edges, with BoltzTraP2's limit on the Fermi function's argument (fd._FD_XMAX) set to 60. For the second set, our script finds the mean squared velocity at each energy in bins of 0.005 meV, on up to eight randomly shifted k-meshes.", "BoltzTraP2 interpolated the bands from 284 k-points that symmetry leaves distinct, and misses further points near the edges by about 3 meV. The crystal's lattice planes lie up to 8.4 Å apart, so each k-point near a band edge was put on a line of 16 across the zone, at right angles to those planes. As a check, the sums were repeated with lines of half as many, and with a Fourier series that is smoother from one line to the next, each time with other random shifts. That changes the given tables of Seebeck coefficients and conductivities by 1% or less, with a coefficient's size taken as at least 86 μV/K and at most 500.", "The undoped values hang on the gap, and the coefficient above all on the assumption that electrons and holes have the same relaxation time. At 600 and 900 K they hold only for a perfect crystal, since a real one's defects can outnumber so few carriers. At 300 K so few carriers cross the gap that they aren't given.", "A null Seebeck coefficient at one doping is where the Fermi level would lie over 0.5 eV beyond the gap, which wasn't calculated.", "The highest power factor is sought among the dopings of 10¹⁷ to 10²¹ per cm³ that give the coefficient the carriers' own sign, and leave the Fermi level within 0.5 eV of the gap. At 300, 600 and 900 K it is still rising at one of those limits. At 300, 600 and 900 K its coefficient is under 100 μV/K in size, so the carriers' own conduction of heat would leave a poor thermoelectric.", "The remaining notes are on the crystal's structure and ground state.", "At its size, the gap in r²SCAN+rVV10 is typically 20 to 40% too narrow, by our tests, and can be under half the real one."]}, "run_times": {"this_property": ["r²SCAN single point, 2 runs (10 atoms): 18 s (45 k-points) and 40 s (160 k-points) on 4 vCPUs (Intel Xeon).", "r²SCAN single point with band energies, 2 runs (10 atoms, 45 k-points): 19 s (bands at 4 k-points) and 31 s (bands at 62 k-points) on 4 vCPUs.", "r²SCAN+SOC single point with band energies, 4 runs (10 atoms, 45 k-points): from 12 s (bands at 4 k-points) to 36 s (bands at 53 k-points) on 16 vCPUs (AMD EPYC), summing to 96 s.", "r²SCAN+SOC single point with band energies (10 atoms, 45 k-points, bands at 191 k-points): 5.6 min on 16 vCPUs (Intel Xeon).", "BoltzTraP2, band interpolation and Boltzmann transport, 3 runs (10 atoms, 18 bands): from 19 s (284 irreducible k-points) to 29 s (209 irreducible k-points) on 4 vCPUs (AMD EPYC), summing to 74 s.", "BoltzTraP2, band interpolation and search for valleys (10 atoms, 18 bands, 99 irreducible k-points): 8 s on 4 vCPUs (AMD EPYC).", "Together these used 2.1 vCPU-hours."]}}